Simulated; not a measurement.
{"formula": "CuCd2F8", "space_group": "C2/m", "property": "refractive index and optical absorption", "method": {"name": "r²SCAN by independent particles, moved to HSE06's gap, without excitons, local fields, phonons or spin–orbit coupling", "program": "dft", "known_error": "We have no test on magnets, and in our tests on 54 other crystals with direct gaps over 1.2 eV, it missed the refractive index measured below the gap by 3% on average."}, "notes": ["HSE06 can hold up moments and open a false gap in a compound of more than divalent copper that is really a metal.", "The onsets share the error of HSE06's gap. In our tests on 44 magnetic insulators of 3d metals, HSE06 missed the measured gap, mostly an edge of absorption, by 0.7 eV on average, and was usually too wide.", "The remaining notes are on the crystal's structure and ground state.", "r²SCAN can choose the wrong magnetic order, or give one to a crystal that really has none."], "caution": "Some of these results are doubtful; see the notes after them.", "structure": {"cell": {"a": 9.227, "b": 7.071, "c": 4.416, "beta": 109.48}, "sites": [["Cu", "2a", 0, 0, 0], ["Cd", "4i", 0.338, 0, 0.6453], ["F", "4i", 0.1175, 0, 0.7595], ["F", "4i", 0.4078, 0, 0.1945], ["F", "8j", 0.1327, 0.1804, 0.2611]], "relaxed_in": "r²SCAN", "starting_structure": "a calculated one from the Alexandria database"}, "values": {"refractive_index_at_long_wavelengths": 2.56, "electronic_permittivity": 6.54, "refractive_index_at_589_nm": 2.31, "refractive_index_at_589_nm_by_polarisation": {"at 19° from a": 2.51, "along b": 2.15, "at 39° from c": 2.41}, "birefringence_at_long_wavelengths": 0.837, "birefringence_at_589_nm": 0.364, "abbe_number": null, "onset_of_direct_absorption_at_1_per_μm_eV": 0.97, "onset_above_band_gap_eV": 0.03, "onset_of_direct_absorption_at_10_per_μm_eV": 1.02, "direct_absorption_at_589_nm_per_μm": 22, "efficiency_of_an_ideal_solar_cell_0.5_μm_thick_by_direct_absorption_percent": 30.1}, "ground_state": {"method": "r²SCAN", "program": "dft", "energy_above_hull_meV_per_atom": 37, "magnetic_order": "antiferromagnetic"}, "notes_on_the_results": {"notes": ["Every transition is moved up by 0.66 eV, which makes the least direct gap 0.97 eV, as in HSE06. The band gap in HSE06 is 0.94 eV, and without phonons nothing is absorbed between the two.", "The transition across r²SCAN's least direct gap is weak: its Kane energy 2|p|²/m is 0.02 eV, as a mean over polarisations. No transition at that point up to 3.0 eV higher has a mean Kane energy of 1 eV. But absorption is strong just above that gap, so the transition across the least direct gap doesn't describe the edge.", "The polarisations' onsets lie close together: their spread, from where one reaches 1 per μm to where all do, is 0.03 eV.", "Up to 8 eV, the mean ε₂, smoothed by 0.1 eV, has 5 peaks, of which the lowest in energy and the most prominent are 7.3 at 1.2 eV, 5.1 at 2.2 eV, 4.8 at 2.8 eV and 2.7 at 4.9 eV.", "Light of 589 nm lies above the direct gap, so the index there is the real part of a complex one, which we haven't tested and which can change fast with the wavelength. The mean index doesn't rise from 656 nm to 486, where it is 2.41 and 1.87, so it has no Abbe number.", "Sunlight (AM1.5G) offers 51.3 mA/cm² above the band gap of 0.94 eV, of which a film 500 nm thick on a mirror, with no reflection at its front, absorbs 50.0. With only the radiative loss of a perfect absorber with that gap, a film's efficiency would be 30.1%. That is as uncertain as the absorption near the edge.", "The shift exceeds the gap that it corrects, so the strength of the absorption near the edge is uncertain. Where that absorption is strong, the index is uncertain too, even at long wavelengths. In a magnet one shift for all transitions is crude, and those within an ion's own shell, which colour many such crystals, are missing.", "The remaining notes are on the crystal's structure and ground state.", "Without a U, the gap in r²SCAN of a compound with moments on an open d shell can be several times too narrow."]}, "run_times": {"this_property": ["HSE06 single point with band energies, 2 runs (22 atoms, 30 k-points, bands at 11 k-points, spin-polarised): 57 to 72 s each on 16 vCPUs (Intel Xeon).", "PBEsol+U single point, 6 runs (22 atoms, 12 k-points, spin-polarised): 10 to 18 s each on 4 vCPUs (Intel Xeon), summing to 87 s.", "PBEsol+U search for the lowest filling of the orbitals (22 atoms, 12 k-points, spin-polarised, light settings): 27 s on 4 vCPUs (Intel Xeon).", "r²SCAN single point with independent-particle optics (22 atoms, 144 k-points, 176 bands, k·p interpolation between the k-points, spin-polarised): 1.7 min on 16 vCPUs (Intel Xeon).", "r²SCAN single point with independent-particle optics (22 atoms, 144 k-points, 1 k-point for the optics, 26 empty bands, spin-polarised): 36 s on 16 vCPUs (Intel Xeon).", "Together these used 79 vCPU-minutes."]}}